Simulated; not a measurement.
{"formula": "Rh4PtZn2Ga", "space_group": "P4/mmm", "property": "plasma frequency and Fermi velocity", "method": {"name": "r²SCAN", "program": "The DFT code and BoltzTraP2 26.3.1", "known_error": "In our tests on 28 metals, its plasma frequencies missed the measured ones by 13% in the median and were mostly too high, most of all in the magnets Fe and FeSn, at 1.7 and 2.6 times the measured."}, "notes": ["BoltzTraP2 interpolated the bands from 1152 irreducible k-points. The sums over the Fermi surface are at 300 K, without spin–orbit coupling. The plasma frequency is Drude's, unscreened. All electrons are taken to have one mean free path λ, which isn't calculated. Correlations that make electrons heavier are left out."], "values": {"plasma_frequency_eV": 4.34, "rms_fermi_velocity_1e5_m_per_s": 3.34, "resistivity_times_mean_free_path_1e-16_ohm_m2": 9.72, "lowest_plasma_frequency_eV": 4.17, "highest_plasma_frequency_eV": 4.42, "resistivity_times_mean_free_path_along_best_axis_1e-16_ohm_m2": 9.45, "resistivity_times_mean_free_path_along_worst_axis_1e-16_ohm_m2": 10.3}, "structure": {"cell": {"a": 4.149, "c": 6.399}, "sites": [["Rh", "4i", 0, 0.5, 0.2649], ["Pt", "1a", 0, 0, 0], ["Zn", "1b", 0, 0, 0.5], ["Zn", "1c", 0.5, 0.5, 0], ["Ga", "1d", 0.5, 0.5, 0.5]], "relaxed_in": "r²SCAN", "starting_structure": "a calculated one from the Open Quantum Materials Database"}, "ground_state": {"method": "r²SCAN", "program": "dft", "energy_above_hull_meV_per_atom": 107, "magnetic_order": "none"}, "notes_on_the_results": {"notes": ["The plasma frequency is 4.42 eV in the ab plane and 4.17 along c, with a root mean square of 4.34. On their own k-mesh, these sums have 0.89 states per eV and atom at the Fermi level.", "The resistivity times λ is 9.45 × 10⁻¹⁶ Ω m² in the ab plane and 10.3 along c, with a harmonic mean of 9.72."]}, "run_times": {"this_property": ["r²SCAN single point with band energies, 2 runs (8 atoms, 384 k-points): 16 s (bands at 75 k-points) and 19 s (bands at 180 k-points) on 4 vCPUs (Intel Xeon).", "r²SCAN single point with band energies, 5 runs (8 atoms, 384 k-points): from 6 s (bands at 432 k-points) to 31 s (bands at 1,152 k-points) on 16 vCPUs, summing to 79 s.", "BoltzTraP2, band interpolation and Boltzmann transport, 4 runs (8 atoms, 10 bands): from 5 s (75 irreducible k-points) to 11 s (1,152 irreducible k-points) on 4 vCPUs (AMD EPYC), summing to 29 s.", "Together these used 25 vCPU-minutes."]}}